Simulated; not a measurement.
{"formula": "La5Sn4", "space_group": "C2/m", "property": "relaxed structure and formation energy", "method": {"name": "r²SCAN", "program": "dft", "known_error": "On alloys and other crystals with few anions or none in our tests, it missed measured formation enthalpies by 0.05 eV per atom and volumes by 1.5% on average. Its competing phases and elements may have used any of our builds. Put on one zero, their energies agreed within 0.13 meV per atom in nine of ten, but about one magnetic run in fifty ended in another state."}, "notes": ["A learned potential took the relaxation's first steps, and DFT finished it. No distortion of lower symmetry was looked for, except any that an order of spins or orbitals brings, so the crystal may be unstable against one.", "The values with spin–orbit coupling rest on a further run, with no atom moved and the spins started along c. All the others leave it out.", "The hull is built from a list of measured and predicted phases of these elements, in the same method. Most of those were relaxed by a learned potential and then loosely by DFT, which in a few left the potential's cell as it was.", "The states at the Fermi level are averaged over about 0.1 eV.", "A label such as La1 counts that element's sites, in the structure's order.", "The formation energy is relative to double hcp La and grey Sn.", "r²SCAN puts grey tin, the reference for Sn, about 0.1 eV per atom too far below white tin, the metal (against the real difference in Mehl et al., arXiv:2010.07168). So a metal's formation energy can be about 0.1 eV too high for each Sn atom, as our fit to measured intermetallics also finds, with a wide scatter. That changes its energy above the hull only where elemental Sn is a competing phase."], "caution": "Some of these results are doubtful; see the notes after them.", "values": {"formation_energy_eV_per_atom": -0.863, "energy_above_hull_meV_per_atom": 66, "cohesive_energy_eV_per_atom": 4.5, "band_gap_eV": 0.0, "states_at_fermi_level_per_eV_per_atom": 0.58, "unenhanced_sommerfeld_coefficient_mJ_per_K2_per_mol_of_atoms": 1.37, "density_g_per_cm3": 6.54, "volume_Å3_per_atom": 32.98, "magnetic_order": "ferromagnetic", "kind_of_order_is_decided_in_this_method": false, "net_moment_μB_per_formula_unit": 0.37, "formation_energy_with_spin_orbit_eV_per_atom": -0.866, "band_gap_with_spin_orbit_eV": 0.0, "states_at_fermi_level_with_spin_orbit_per_eV_per_atom": 0.59, "dimensions_of_bonding": 3, "is_polar": false, "nearest_neighbours_Å": {"Sn–Sn": 3.03, "La–Sn": 3.24}, "neighbours": {"La1": "4 Sn at 3.24 Å and 8 La (4 at 3.72, 2 at 4.04 and 2 at 4.11 Å)", "La2": "7 Sn at 3.28 to 3.63 Å and 3 La (1 at 3.86, 1 at 3.90 and 1 at 4.04 Å)", "La3": "6 Sn at 3.35 to 3.58 Å and 4 La (2 at 3.72, 1 at 3.86 and 1 at 4.11 Å)", "Sn1": "2 Sn at 3.03 and 3.19 Å and 7 La at 3.28 to 3.63 Å", "Sn2": "1 Sn at 3.03 Å and 8 La at 3.24 to 3.58 Å"}, "lowest_mixture_of_other_formulas": [{"formula": "La4Sn3", "space_group": "I-43d", "share_of_atoms": 0.778, "formation_energy_eV_per_atom": -0.931, "structure_is_by_analogy": true}, {"formula": "LaSn", "space_group": "Cmcm", "share_of_atoms": 0.222, "formation_energy_eV_per_atom": -0.919, "structure_is_from": "the Materials Project"}], "energy_above_that_mixture_meV_per_atom": 65}, "measured": ["Measured on La5Sn4 (Pnma): volume 32.83 Å³/atom (diffraction)."], "structure": {"cell": {"a": 11.969, "b": 4.854, "c": 11.142, "beta": 113.51}, "sites": [["La", "2a", 0, 0, 0], ["La", "4i", 0.0921, 0, 0.3901], ["La", "4i", 0.2507, 0, 0.8339], ["Sn", "4i", 0.3655, 0, 0.3878], ["Sn", "4i", 0.4492, 0, 0.1641]], "relaxed_in": "r²SCAN", "before_relaxation": {"source": "a calculated one from the Alexandria database", "space_group": "C2/m", "cell": {"a": 11.938, "b": 4.852, "c": 11.12, "beta": 113.53}, "sites": [["La", "2a", 0, 0, 0], ["La", "4i", 0.0928, 0, 0.3898], ["La", "4i", 0.2501, 0, 0.8346], ["Sn", "4i", 0.3667, 0, 0.3886], ["Sn", "4i", 0.4502, 0, 0.1641]]}}, "notes_on_the_results": {"notes": ["The crystal lies 66 meV per atom above another structure of this formula, a measured one (COD 1523631) in space group Pnma. That structure has a formation energy of −0.928 eV per atom and 33.7 Å³ per atom, and is listed with 36 atoms in its primitive cell. On its own mesh of k-points, that structure's gap is zero in r²SCAN.", "The magnetic order is undecided, since the lowest states are too close to rank with confidence. DFT often gives a metal weak moments that the real one lacks, so this one's may not be real."]}, "run_times": {"relaxation_and_ground_state": ["The learned potential PET-MAD, first guess at the structure, which DFT may not use (9 atoms): 11 s on 4 vCPUs (AMD EPYC).", "r²SCAN single point, 2 runs (9 atoms): 20 s (120 k-points, light settings) and 51 s (40 k-points, spin-polarised) on 4 vCPUs (Intel Xeon).", "r²SCAN single point, 11 runs: from 7 s (9 atoms, 120 k-points, spin-polarised, light settings) to 65 s (9 atoms, 320 k-points, spin-polarised) on 16 vCPUs, summing to 5.2 min.", "r²SCAN relaxation (9 atoms, 128 k-points, spin-polarised, 6 steps): 81 s on 16 vCPUs (Intel Xeon).", "r²SCAN single point with band energies (9 atoms, 320 k-points, bands at 241 k-points, spin-polarised): 1.7 min on 16 vCPUs (Intel Xeon).", "r²SCAN single point with density of states (9 atoms, 81 k-points, 648-point k-mesh for the density of states, spin-polarised): 52 s on 16 vCPUs (Intel Xeon).", "r²SCAN+SOC single point with density of states (9 atoms, 81 k-points, 648-point k-mesh for the density of states): 4.0 min on 16 vCPUs (Intel Xeon).", "Together these used 3.6 vCPU-hours."]}}